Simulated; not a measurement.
{"formula": "Au4I3Cl", "space_group": "Cmm2", "property": "refractive index and optical absorption", "method": {"name": "r²SCAN+rVV10 by independent particles, moved to HSE06's gap, without excitons, local fields, phonons or spin–orbit coupling", "program": "dft", "known_error": "In our tests on 54 crystals with direct gaps over 1.2 eV, it missed the refractive index measured below the gap by 3% on average, while Abbe numbers were about a quarter too high, and absorption near the edge was often only half the measured."}, "notes": ["Local fields would lower the index and the absorption most for light polarised perpendicular to its layers. In our tests on four layered semiconductors, that index less the one within the layers was 0.2 to 0.6 too high, so a large birefringence may be half the real one, and a small one many times too small or of the wrong sign. If p, d or f levels of Au and I form a band edge, spin–orbit coupling mixes them, which can brighten a weak or forbidden transition, though not one that parity forbids, and can shrink the spread between polarisations.", "The onsets share the error of HSE06's gap. In our tests on 150 semiconductors to which it gave 1 to 4 eV, HSE06 missed the measured gap by 0.3 eV on average, and was up to about 1 eV too narrow in ionic ones.", "The remaining notes are on the crystal's structure and ground state.", "In our tests on compounds of Rh, Ir, Pd, Pt or Au with oxygen or a halogen, the gap in r²SCAN+rVV10 was typically 30 to 50% narrower than HSE06's, which may itself be too wide.", "With spin–orbit coupling a gap in r²SCAN+rVV10 is usually too narrow, so it needn't be nearer the real one than the gap without."], "caution": "Some of these results are doubtful; see the notes after them.", "values": {"refractive_index_at_long_wavelengths": 2.53, "electronic_permittivity": 6.4, "refractive_index_at_589_nm": 2.74, "refractive_index_at_589_nm_by_polarisation": {"along a": 2.77, "along b": 2.73, "along c": 2.72}, "birefringence_at_long_wavelengths": 0.048, "birefringence_at_589_nm": 0.048, "abbe_number": null, "onset_of_direct_absorption_at_1_per_μm_eV": 2.82, "onset_above_band_gap_eV": 0.75, "onset_of_direct_absorption_at_10_per_μm_eV": 3.23, "direct_absorption_at_589_nm_per_μm": 0, "efficiency_of_an_ideal_solar_cell_0.5_μm_thick_by_direct_absorption_percent": 6.2}, "structure": {"cell": {"a": 5.953, "b": 6.054, "c": 13.332}, "sites": [["Au", "4d", 0.2517, 0, 0], ["Au", "4e", 0, 0.2519, 0.4733], ["I", "2a", 0, 0, 0.1615], ["I", "2a", 0, 0, 0.6309], ["I", "2b", 0, 0.5, 0.8364], ["Cl", "2b", 0, 0.5, 0.3353]], "relaxed_in": "r²SCAN+rVV10", "starting_structure": "a calculated one from the Open Quantum Materials Database"}, "ground_state": {"method": "r²SCAN+rVV10", "program": "dft", "energy_above_hull_meV_per_atom": 15, "magnetic_order": "none"}, "notes_on_the_results": {"notes": ["Every transition is moved up by 0.63 eV, which makes the least direct gap 2.32 eV, as in HSE06. The band gap in HSE06 is 2.07 eV, and without phonons nothing is absorbed between the two.", "The transition across r²SCAN+rVV10's least direct gap, at Γ, is forbidden or nearly so: its Kane energy 2|p|²/m is under 0.01 eV. The first transition at that point whose mean Kane energy is 1 eV or more lies 1.37 eV higher.", "Direct absorption that is under 1 per μm, but can still matter in a thick piece, begins at the least direct gap of 2.32 eV.", "Some polarisation reaches 1 per μm at 2.81 eV, and at 2.98 eV all of them do, a spread of 0.17 eV. By axis, it is first reached at 2.98 eV along a, 2.81 eV along b and 2.97 eV along c.", "Up to 9 eV, the mean ε₂, smoothed by 0.1 eV, has peaks of 8.9 at 4.1 eV, 9.9 at 5.2 eV and 5.5 at 7.3 eV.", "The mean index rises by 0.2138 from 656 to 486 nm, for an Abbe number of 8.1, which doesn't count, since the crystal absorbs at or near those wavelengths.", "Sunlight (AM1.5G) offers 13.0 mA/cm² above the band gap of 2.07 eV, of which a film 500 nm thick on a mirror, with no reflection at its front, absorbs 3.9 by direct transitions. With only the radiative loss of a perfect absorber with that gap, a film's efficiency would be 6.2%.", "Spin–orbit coupling, which is left out, narrows the least direct gap by 0.13 eV, and may move the onsets by as much."]}, "run_times": {"this_property": ["HSE06 single point with band energies (8 atoms, 98 k-points, bands at 6 k-points): 25 s on 16 vCPUs (AMD EPYC).", "r²SCAN+rVV10 single point with independent-particle optics (8 atoms, 100 k-points, 50-point k-mesh for the optics, 110 bands, k·p interpolation between the k-points): 81 s on 4 vCPUs (Intel Xeon).", "r²SCAN+rVV10 single point with independent-particle optics (8 atoms, 100 k-points, 1 k-point for the optics, 16 empty bands): 51 s on 4 vCPUs (Intel Xeon).", "Together these used 15 vCPU-minutes."]}}